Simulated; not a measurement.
{"formula": "AuCrGeS3", "space_group": "Cmcm", "property": "Mössbauer parameters", "of": {"nucleus": "197Au"}, "method": {"name": "r²SCAN", "program": "dft", "known_error": "Those of linear gold(I) were 11 to 38% too small, and those of square-planar gold(III) up to 1.9 mm/s off, most of all where the measured one is near zero. These runs use the DFT code's usual PAW data, as the ground state did."}, "notes": ["The hyperfine field rests on the calculated magnetic order, leaves out its orbital and dipolar parts, which can be as large, and isn't given as a value. It has hardly been tested at this nucleus, and may be several times off.", "Spin–orbit coupling is left out, which can move the gradients at and beside Au. In our tests it moved some heavy elements' by next to nothing, and Bi's in Bi₂Se₃ by over half.", "The gradients are those of the magnetic state, whose order, uneven filling of the orbitals or slight distortion can give a site a gradient or an asymmetry that the structure's symmetry forbids.", "The remaining notes are on the crystal's structure and ground state.", "r²SCAN can choose the wrong magnetic order, or give one to a crystal that really has none."], "caution": "The crystal's structure or ground state is in some doubt; see the notes after the results.", "structure": {"cell": {"a": 3.553, "b": 13.511, "c": 9.584}, "sites": [["Au", "4c", 0, 0.3308, 0.25], ["Cr", "4a", 0, 0, 0], ["Ge", "4c", 0, 0.6734, 0.25], ["S", "4c", 0, 0.0469, 0.25], ["S", "8f", 0, 0.3793, 0.0161]], "relaxed_in": "r²SCAN", "starting_structure": "a calculated one from the Open Quantum Materials Database"}, "values": {"sites": {"Au": {"isomer_shift_mm_per_s": null, "quadrupole_splitting_mm_per_s": -4.36, "Vzz_1e21_V_per_m2": -41.1, "asymmetry": 0.03, "Vzz_axis": "along c", "contact_hyperfine_field_T": null}}}, "ground_state": {"method": "r²SCAN", "program": "dft", "energy_above_hull_meV_per_atom": 96, "magnetic_order": "antiferromagnetic"}, "notes_on_the_results": {"notes": ["The parameters are for atoms at rest. Velocities are for the γ ray of 77.3 keV. The splitting has the sign of eQVzz, for the ground level's tabulated quadrupole moment Q of +547 mb (Stone, IAEA, INDC(NDS)-0833, 2021).", "At Au the isomer shift comes out as +1.66 mm/s.", "At Au the calculation gives a contact hyperfine field of size 74.6 T.", "By Löwdin's projections in the DFT code, Au's d orbitals hold 9.62 electrons, and dxy + dx²−y² − (dxz + dyz)/2 − dz² is +0.15, with z along the axis of Vzz. These counts move charge from anions to cations, so they compare only between sites with like neighbours, and to about 0.03 electron. A positive imbalance makes Vzz more positive, but uneven p orbitals, which aren't counted, often outweigh it.", "The isomer shift is against a source in Pt, from the density at the nucleus by a straight line that is fitted to the measured shifts of 12 sites. It misses those by nearly a fifth of their range, so the shift isn't given as a value.", "The remaining notes are on the crystal's structure and ground state.", "In rougher runs, whose k-points may differ, another magnetic order lies only 1.7 meV per Cr above the one that is given, and has a gap in r²SCAN that is about 0.5 eV wider.", "Calculated moments can open a gap as narrow as this crystal's in one that is really a metal, as r²SCAN's do in TaSe₂, though a real gap may also be wider."]}, "run_times": {"this_property": ["r²SCAN single point with electric field gradients (24 atoms, 96 k-points, spin-polarised): 8.2 min on 4 vCPUs (Intel Xeon).", "r²SCAN single point (24 atoms, 96 k-points, spin-polarised): 65 s on 16 vCPUs (AMD EPYC).", "Together these used 50 vCPU-minutes."]}}